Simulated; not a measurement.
{"formula": "YS2", "space_group": "Pnma", "property": "effective masses", "method": {"name": "r²SCAN without spin–orbit coupling or phonons, as the bare bands' conductivity masses, averaged over each edge's carriers at 300 K", "program": "The DFT code and BoltzTraP2 26.3.1"}, "notes": ["A carrier's mass is the harmonic mean over directions.", "The distance to the next band is the least at one k-point, among the states within 0.1 eV of the edge.", "Coordinates of k are in the reciprocal axes of the conventional cell."], "caution": "Some of these results are doubtful; see the notes after them.", "structure": {"cell": {"a": 7.806, "b": 15.784, "c": 3.945}, "sites": [["Y", "8d", 0.1291, 0.1119, 0.2181], ["S", "4c", 0.105, 0.25, 0.6617], ["S", "4c", 0.3888, 0.25, 0.1569], ["S", "8d", 0.1253, 0.5655, 0.2404]], "relaxed_in": "r²SCAN", "starting_structure": "a guess, made by putting other elements into another crystal's structure, and relaxing or resizing it with learned potentials"}, "values": {"electron_mass_mₑ": 0.4, "electron_masses_by_direction_mₑ": {"along a": 0.33, "along c": 0.36, "along b": 0.57}, "electron_density_of_states_mass_mₑ": 0.4, "effective_density_of_conduction_states_at_300_K_per_cm3": 6.4e+18, "conduction_bottom_at": "Γ", "distance_to_the_next_conduction_band_eV": 0.33, "hole_mass_mₑ": 0.49, "hole_masses_by_direction_mₑ": {"along a": 0.22, "along c": 0.67, "along b": 17}, "hole_density_of_states_mass_mₑ": 2.3, "effective_density_of_valence_states_at_300_K_per_cm3": 8.8e+19, "valence_top_at": "near k = (0.43, 0.06, 0.47)", "distance_to_the_next_valence_band_eV": 0.0}, "ground_state": {"method": "r²SCAN", "program": "dft", "energy_above_hull_meV_per_atom": 24, "magnetic_order": "none"}, "notes_on_the_results": {"notes": ["The gap of these bands, 0.56 eV, is well under HSE06's with spin–orbit coupling, 1.00, so a light band's mass is probably too light.", "The remaining notes are on the crystal's structure and ground state.", "Another structure of this formula, one from OQMD in space group C2/m, lies 22 meV per atom below the crystal.", "At its size, the gap in r²SCAN is typically 20 to 40% too narrow, by our tests, and can be under half the real one."], "on_the_method": {"known_error": "These bands' gap is far from HSE06's, which our tests don't cover, and a light band's mass can then be off by a factor of two or more."}}, "run_times": {"this_property": ["r²SCAN single point with band energies, 6 runs (24 atoms, 60 k-points): from 12 s (bands at 32 k-points) to 34 s (bands at 320 k-points) on 16 vCPUs (AMD EPYC), summing to 2.8 min.", "r²SCAN single point with band energies (24 atoms, 60 k-points, bands at 1 k-point): 18 s on 4 vCPUs (AMD EPYC).", "BoltzTraP2, band interpolation and Boltzmann transport (24 atoms, 6 bands, 642 irreducible k-points): 10 s on 4 vCPUs (AMD EPYC).", "Together these used 46 vCPU-minutes."]}}